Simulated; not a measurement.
{"formula": "TeSeBr", "space_group": "Cmcm", "property": "optical response and colour of a metal", "method": {"name": "r²SCAN+rVV10", "program": "dft", "known_error": "In our tests on 21 metals, its reflectance near 633 nm missed the measured one by 4 percentage points in the median, but by 19 to 28 in copper, TiN and AuAl₂, and in an earlier test by 38 in VN."}, "notes": ["The spectrum is that of independent particles, without local fields or spin–orbit coupling. The free electrons' damping isn't calculated, but taken as 0.1 eV. The transitions between bands are smeared by 0.1 eV, and their lifetimes, which would smooth peaks and dips, are left out.", "Local fields would change ε most for light polarised perpendicular to its chains.", "The lowest plasmon is taken as the first energy at which ε₁ rises through zero with an ε₂ under 2, or under 5 if that zero is sharp. The strongest peak of energy loss can lie far higher."], "caution": "The crystal's structure or ground state is in some doubt; see the notes after the results.", "values": {"unscreened_plasma_energy_of_free_electrons_eV": 4.1, "least_unscreened_plasma_energy_over_polarisations_eV": 0.61, "polarisation_of_plasmon_and_onset": "along c", "lowest_plasmon_eV": 4.04, "interband_onset_eV": 1.41, "width_of_clear_window_above_plasmon_eV": 2.17, "reflectance_percent": {"450 nm": 51, "550 nm": 53, "633 nm": 55, "650 nm": 55}, "permittivity_at_633_nm": {"ε1": 8.9, "ε2": 3.3}, "interband_ε2": {"0.5 eV": 0.08, "0.75 eV": 0.15, "1 eV": 0.26, "1.25 eV": 0.74, "1.5 eV": 1.7, "2 eV": 3.3, "3 eV": 14, "5 eV": 5.1}, "colour_CIELAB": {"L*": 78, "a*": 0, "b*": 2, "C*": 2}, "sunlight_absorbed_by_an_opaque_piece_percent": 47, "daylight_through_a_10_nm_film_percent": 43, "width_of_hyperbolic_range_eV": 3.36, "absorption_of_a_small_sphere_in_water_um2_per_um3": {"400 to 700 nm": 34, "700 to 1350 nm": 1.1}, "mean_interband_ε2_from_800_to_2500_nm": 0.55}, "structure": {"cell": {"a": 3.844, "b": 14.682, "c": 6.594}, "sites": [["Te", "4c", 0, 0.1897, 0.25], ["Se", "4c", 0, 0.8165, 0.25], ["Br", "4c", 0, 0.5459, 0.25]], "relaxed_in": "r²SCAN+rVV10", "starting_structure": "a calculated one from the Alexandria database"}, "ground_state": {"method": "r²SCAN+rVV10", "program": "dft", "energy_above_hull_meV_per_atom": 53, "magnetic_order": "none"}, "notes_on_the_results": {"notes": ["A reflectance is a flat surface's at normal incidence, and the colour is that of its mirror reflection in daylight. They and ε are means over polarisations. The film is free-standing, and the sunlight is AM1.5G. The sphere is far smaller than the wavelength, and a value for a range is a mean over photon energy.", "The crystal is so anisotropic that the film is calculated from the whole tensor of ε, and not from its mean. The film's value is the daylight that passes through flat grains which are much wider than the wavelength, averaged over all their orientations, for unpolarised light that falls face on. A single crystal 10 nm thick would pass 23 to 56%, depending on its orientation. A film whose grains are far smaller than its thickness would pass 45%, by Bruggeman's effective medium. We haven't tested either model of the grains against a measured film, and grains of a size between them can give a value outside both.", "The free electrons' plasma energy is 4.10 eV (2.1 along a, 0.6 along b and 6.8 along c). The plasmon is given for light polarised along c, where the crystal conducts best. With the transitions between bands, the lowest plasmon lies at 4.04 eV, where that polarisation's ε₁ rises through zero and ε₂, with the free electrons' part, is 0.62. By axis, the lowest plasmons are: 0.57 eV along a, 6.99 eV (a zero at 0.14 eV is too damped) along b and 4.04 eV along c.", "Up to 8 eV, the mean ε₂ of the transitions between bands has local peaks of 16 at 2.9 eV and 16 at 4.0 eV. For light polarised along c, the ε₂ of the transitions between bands first reaches 1 at 1.41 eV. It stays under 1 from the plasmon up to 6.21 eV, which is a clear window of 2.17 eV.", "At 633 nm, by axis, ε is 20 + 2.2i along a, 15 + 6.2i along b and −7.8 + 1.6i along c. Depending on the polarisation, it reflects 40% along a, 37% along b and 88% along c, a contrast of 51 points.", "Between 0.5 and 5 eV, a small sphere of it in water absorbs with its most prominent peak at 2.92 eV, where its cross-section for each volume is 51 μm² per μm³ and ε is −2.6 + 1.8i for the polarisation that absorbs most. The sphere's plasmon needs ε₁ near −3.5 and a small ε₂.", "From 0.3 eV, the lowest energy that is looked at, to 3.66 eV the crystal is hyperbolic: ε₁ is negative for one polarisation and positive for another, and in both larger in size than ε₂. The loss matters least at 1.11 eV, where ε is 11 + 0.37i along a, 14 + 0.97i along b and −32 + 3.5i along c. Its upper end is set by the positive ε₁, and just beyond it ε is 20 + 20i along b. The next widest such range is from 4.82 to 6.80 eV.", "The remaining notes are on the crystal's structure and ground state.", "The crystal's relaxation moved far from the starting structure.", "Another structure of this formula, one from Alexandria in space group P-1, lies 30 meV per atom below the crystal."]}, "run_times": {"this_property": ["r²SCAN+rVV10 single point with independent-particle optics (6 atoms, 360 k-points, 180-point k-mesh for the optics, 91 bands, k·p interpolation between the k-points): 88 s on 4 vCPUs (Intel Xeon)."]}}